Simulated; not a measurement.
{"formula": "Hf3GeO8", "space_group": "I-42m", "property": "effective masses", "method": {"name": "r²SCAN without spin–orbit coupling or phonons, as the bare bands' conductivity masses, averaged over each edge's carriers at 300 K", "program": "The DFT code and BoltzTraP2 26.3.1", "known_error": "In our tests against HSE06 with spin–orbit coupling, r²SCAN's mean masses were 8% off for the electrons of 12 semiconductors and 13% off for the holes of nine, which were mostly too light."}, "notes": ["A carrier's mass is the harmonic mean over directions.", "The distance to the next band is the least at one k-point, among the states within 0.1 eV of the edge.", "Coordinates of k are in the reciprocal axes of the conventional cell.", "The remaining notes are on the crystal's structure and ground state.", "The gap in r²SCAN is typically 20 to 30% too narrow, by our tests."], "structure": {"cell": {"a": 4.984, "c": 10.441}, "sites": [["Hf", "2a", 0, 0, 0], ["Hf", "4d", 0, 0.5, 0.25], ["Ge", "2b", 0, 0, 0.5], ["O", "8i", 0.1966, 0.1966, 0.1599], ["O", "8i", 0.2148, 0.2148, 0.4113]], "relaxed_in": "r²SCAN", "starting_structure": "a calculated one from the Materials Project"}, "values": {"electron_mass_mₑ": 1.5, "electron_masses_by_direction_mₑ": {"in the ab plane": 1.2, "along c": 2.6}, "electron_density_of_states_mass_mₑ": 3.2, "effective_density_of_conduction_states_at_300_K_per_cm3": 1.5e+20, "conduction_bottom_at": "zone-boundary point k = (0.5, 0.5, 0)", "distance_to_the_next_conduction_band_eV": 0.0, "hole_mass_mₑ": 2.6, "hole_masses_by_direction_mₑ": {"in the ab plane": 2.6, "along c": 2.8}, "hole_density_of_states_mass_mₑ": 3.9, "effective_density_of_valence_states_at_300_K_per_cm3": 2e+20, "valence_top_at": "zone-boundary point k = (0, 0, 1)", "distance_to_the_next_valence_band_eV": 0.0}, "ground_state": {"method": "r²SCAN", "program": "dft", "energy_above_hull_meV_per_atom": 12, "magnetic_order": "none"}, "notes_on_the_results": {"notes": ["Two bands meet at the valence top."]}, "run_times": {"this_property": ["r²SCAN single point with band energies (12 atoms, 75 k-points, bands at 48 k-points): 23 s on 4 vCPUs (Intel Xeon).", "r²SCAN single point with band energies, 4 runs (12 atoms, 75 k-points): from 9 s (bands at 250 k-points) to 24 s (bands at 269 k-points) on 16 vCPUs, summing to 78 s.", "BoltzTraP2, band interpolation and Boltzmann transport (12 atoms, 6 bands, 527 irreducible k-points): 8 s on 4 vCPUs (AMD EPYC).", "Together these used 23 vCPU-minutes."]}}